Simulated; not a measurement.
{"formula": "VFeRh2", "space_group": "P4/mmm", "property": "Bader charges", "method": {"name": "r²SCAN, with Bader's analysis of the density", "program": "our DFT code", "known_error": "In our tests on over 100 crystals, our DFT code's and VASP's mean charges of an element differed by 0.01 e in the median, and by about 0.3 e at most, in perchlorates, where our DFT code's match a calculation with all the electrons."}, "notes": ["A Bader charge is not an oxidation state: in a salt it's usually smaller, and in an alloy it also counts how the atoms share the space.", "Our own script averages the atoms' charges, and gives any maximum of the density on a bond between two like atoms of a non-metal or metalloid to those atoms.", "Electrons between the atoms, as in an electride, count as an atom's unless the density has a maximum there.", "The remaining notes are on the crystal's structure and ground state.", "r²SCAN can give a metal moments that are too large, or that the real one lacks, and can choose the wrong order."], "structure": {"cell": {"a": 3.86, "c": 3.574}, "sites": [["V", "1a", 0, 0, 0], ["Fe", "1c", 0.5, 0.5, 0], ["Rh", "2e", 0, 0.5, 0.5]], "relaxed_in": "r²SCAN", "starting_structure": "a calculated one from the Alexandria database"}, "values": {"mean_charges_e": {"V": 1.17, "Fe": 0.43, "Rh": -0.8}, "mean_basin_volumes_Å3": {"V": 9.6, "Fe": 10.9, "Rh": 16.4}}, "ground_state": {"method": "r²SCAN", "program": "our DFT code", "energy_above_hull_meV_per_atom": 0, "magnetic_order": "ferrimagnetic"}, "run_times": {"this_property": ["Our DFT code, r²SCAN single point with Bader charges (4 atoms, 3,744 k-points, spin-polarised): 82 s on 4 vCPUs (AMD EPYC)."]}}